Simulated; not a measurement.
{"formula": "Mg2PdGa2", "space_group": "C2/m", "property": "surface energy and work function", "of": {"face": "(2 0 -1)", "termination": "Mg, with MgGa at 0.32 Å beneath it as cut"}, "method": {"name": "r²SCAN on a slab", "program": "dft", "known_error": "In our r²SCAN tests, work functions were 0.2 eV too low on average and up to 0.7 (37 faces of 16 crystals), and five elements' mean surface energies within 21% of measurement; compounds' are untested."}, "notes": ["The surface stress is rough: in our test on one face of a metal, it went from 0.8 to 1.9 N/m with the mesh and the thickness.", "The cut breaks 16.0 Mg–Ga (2.75 to 3.01 Å), 13.3 Mg–Mg (3.47 to 3.56 Å), 5.3 Mg–Pd (2.82 Å) and 2.7 Ga–Ga (2.60 Å) bonds per nm², for the two new faces together.", "The slab is bare and stoichiometric. A learned potential (PET-OMat) chose its cut and starting positions, from which r²SCAN relaxed it. A reconstruction may have been missed, and no other thickness was tried."], "structure": {"cell": {"a": 9.757, "b": 4.139, "c": 9.953, "beta": 114.69}, "sites": [["Mg", "4i", -0.0003, 0, 0.3256], ["Mg", "4i", 0.1857, 0, 0.1142], ["Pd", "4i", 0.2868, 0, 0.6689], ["Ga", "4i", 0.3533, 0, 0.4431], ["Ga", "4i", 0.465, 0, 0.1077]], "relaxed_in": "r²SCAN", "starting_structure": "a calculated one from the Alexandria database", "slab": {"atoms": 30, "thickness_A": 14.6, "surface_cell": {"a": 4.14, "b": 9.3, "gamma": 77.2}}}, "values": {"surface_energy_J_per_m2": 0.82, "work_function_eV": 3.8, "tensile_surface_stress_averaged_over_directions_N_per_m": 0.9, "outer_atoms_move_out_from_slab_middle_A": {"Mg": -0.25}}, "ground_state": {"method": "r²SCAN", "program": "dft", "energy_above_hull_meV_per_atom": 28, "magnetic_order": "none"}, "run_times": {"this_property": ["The learned potential PET-OMat, first guess at the structure, which DFT may not use (10 atoms): 13 s on 4 vCPUs (AMD EPYC).", "The learned potential PET-OMat, screening and relaxations of candidate slabs, 3 runs (at most 112 atoms): from 40 s (1 face) to 6.6 min (14 faces) on 16 vCPUs, summing to 8.2 min.", "r²SCAN relaxation in a fixed cell, 3 runs (cell with vacuum): from 44 s (20 atoms, 81 k-points, 4 steps) to 3.6 min (60 atoms, 16 k-points, 7 steps) on 16 vCPUs (Intel Xeon), summing to 6.3 min.", "r²SCAN single point, 6 runs: from 20 s (20 atoms, 196 k-points, cell with vacuum) to 2.3 min (30 atoms, 84 k-points, cell with vacuum) on 16 vCPUs, summing to 6.3 min.", "Together these used 5.6 vCPU-hours.", "These runs were for 3 cuts of its faces together."]}}